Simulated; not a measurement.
{"formula": "CaMgAg4Al2", "space_group": "R-3m", "property": "relaxed structure and formation energy", "method": {"name": "r²SCAN", "program": "dft", "known_error": "On alloys and other crystals with few anions or none in our tests, it missed measured formation enthalpies by 0.05 eV per atom and volumes by 1.5% on average. Its competing phases and elements may have used any of our builds. Put on one zero, their energies agreed within 0.13 meV per atom in nine of ten, but about one magnetic run in fifty ended in another state."}, "notes": ["A learned potential took the relaxation's first steps, and DFT finished it. No distortion of lower symmetry was looked for, except any that an order of spins or orbitals brings, so the crystal may be unstable against one.", "The hull is built from a list of measured and predicted phases of these elements, in the same method. Most of those were relaxed by a learned potential and then loosely by DFT, which in a few left the potential's cell as it was.", "In our tests the cohesive energies of 22 transition metals missed by 0.4 eV per atom on average, and a compound carries its elements' errors in proportion.", "The states at the Fermi level are averaged over about 0.1 eV.", "A label such as Ag1 counts that element's sites, in the structure's order.", "The formation energy is relative to fcc Ca, hcp Mg, fcc Ag and fcc Al.", "Our list of phases has no other structure of this formula, so none was compared."], "structure": {"cell": {"a": 4.566, "c": 25.27}, "sites": [["Ca", "3a", 0, 0, 0], ["Mg", "3b", 0, 0, 0.5], ["Ag", "6c", 0, 0, 0.1273], ["Ag", "6c", 0, 0, 0.3957], ["Al", "6c", 0, 0, 0.2438]], "relaxed_in": "r²SCAN", "before_relaxation": {"source": "a calculated one from the Alexandria database", "space_group": "R-3m", "cell": {"a": 4.621, "c": 25.099}, "sites": [["Ca", "3a", 0, 0, 0], ["Mg", "3b", 0, 0, 0.5], ["Ag", "6c", 0, 0, 0.1282], ["Ag", "6c", 0, 0, 0.3931], ["Al", "6c", 0, 0, 0.2459]]}}, "values": {"formation_energy_eV_per_atom": -0.171, "energy_above_hull_meV_per_atom": 87, "cohesive_energy_eV_per_atom": 2.98, "band_gap_eV": 0.0, "states_at_fermi_level_per_eV_per_atom": 0.34, "unenhanced_sommerfeld_coefficient_mJ_per_K2_per_mol_of_atoms": 0.79, "density_g_per_cm3": 6.0, "volume_Å3_per_atom": 19.01, "magnetic_order": "none", "dimensions_of_bonding": 3, "is_polar": false, "nearest_neighbours_Å": {"Mg–Ag": 2.63, "Ag–Al": 2.72, "Ca–Ag": 3.07}, "neighbours": {"Ca": "8 Ag (6 at 3.07 and 2 at 3.22 Å) and 6 Al at 3.47 Å", "Mg": "8 Ag (2 at 2.63 and 6 at 2.82 Å) [cube]", "Ag1": "4 Al (3 at 2.80 and 1 at 2.94 Å), 3 Mg at 2.82 Å, 6 Ag (3 at 3.10 and 3 at 3.30 Å) and 1 Ca at 3.22 Å", "Ag2": "1 Mg at 2.63 Å, 3 Al at 2.72 Å, 3 Ca at 3.07 Å and 3 Ag at 3.10 Å", "Al": "7 Ag (3 at 2.72, 3 at 2.80 and 1 at 2.94 Å), 3 Mg at 3.28 Å and 3 Ca at 3.47 Å"}, "lowest_mixture_of_other_formulas": [{"formula": "CaAg3Al2", "space_group": "Cmmm", "share_of_atoms": 0.75, "formation_energy_eV_per_atom": -0.275, "structure_is_by_analogy": true}, {"formula": "MgAg", "space_group": "Pm-3m", "share_of_atoms": 0.25, "formation_energy_eV_per_atom": -0.211, "structure_is_from": "the Materials Project"}], "energy_above_that_mixture_meV_per_atom": 87}, "notes_on_the_results": {"notes": ["No lower state came from starting with parallel spins."]}, "run_times": {"relaxation_and_ground_state": ["The learned potential PET-MAD, first guess at the structure, which DFT may not use (8 atoms): 12 s on 4 vCPUs (Intel Xeon).", "r²SCAN single point, 5 runs (8 atoms): from 7 s (256 k-points, light settings) to 16 s (722 k-points) on 4 vCPUs, summing to 53 s.", "r²SCAN relaxation (8 atoms, 256 k-points, 6 steps): 17 s on 4 vCPUs (Intel Xeon).", "r²SCAN single point with band energies (8 atoms, 338 k-points, bands at 156 k-points): 8 s on 16 vCPUs (AMD EPYC).", "Together these used 7.6 vCPU-minutes."]}}